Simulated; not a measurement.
{"formula": "TiNb2C3", "space_group": "C2/m", "property": "electric field gradients and quadrupole couplings", "method": {"name": "r²SCAN", "program": "dft", "known_error": "In our tests on 74 crystals, 83 quadrupole couplings of various elements lay typically 10% from the measured ones, and within 25% four times in five, though small ones can be far off."}, "notes": ["The gradients are for atoms at rest. Vzz is the tensor's principal value of largest size. A coupling is the size of eQVzz/h, for the isotope's tabulated quadrupole moment Q (Stone, IAEA, INDC(NDS)-0833, 2021). A site's number counts its element's sites in the structure's order."], "caution": "Some of these results are doubtful; see the notes after them.", "structure": {"cell": {"a": 5.43, "b": 9.408, "c": 5.429, "beta": 109.45}, "sites": [["Ti", "4g", 0, 0.3332, 0], ["Nb", "2a", 0, 0, 0], ["Nb", "2d", 0, 0.5, 0.5], ["Nb", "4h", 0, 0.1685, 0.5], ["C", "4i", 0.2552, 0, 0.7534], ["C", "8j", 0.2494, 0.3314, 0.7545]], "relaxed_in": "r²SCAN", "starting_structure": "a calculated one from the Alexandria database"}, "values": {"sites": {"Ti": {"Vzz_1e21_V_per_m2": 0.26, "asymmetry": 0.57, "isotope": "49Ti", "quadrupole_coupling_size_MHz": 1.54, "highest_NQR_line_MHz": 0.32}, "Nb1": {"Vzz_1e21_V_per_m2": 1.31, "asymmetry": 0.08, "Vzz_axis": "at 55° to its shortest bond (to C)", "isotope": "93Nb", "quadrupole_coupling_size_MHz": 10.1, "highest_NQR_line_MHz": 1.69}, "Nb2": {"Vzz_1e21_V_per_m2": -1.77, "asymmetry": 0.39, "Vzz_axis": "at 20° to its shortest bond (to C)", "isotope": "93Nb", "quadrupole_coupling_size_MHz": 13.7, "highest_NQR_line_MHz": 2.25}, "Nb3": {"Vzz_1e21_V_per_m2": -1.1, "asymmetry": 0.12, "Vzz_axis": "at 46° to its shortest bond (to C)", "isotope": "93Nb", "quadrupole_coupling_size_MHz": 8.54, "highest_NQR_line_MHz": 1.42}, "C1": {"Vzz_1e21_V_per_m2": -0.27, "asymmetry": 0.18}, "C2": {"Vzz_1e21_V_per_m2": -0.24, "asymmetry": 0.09}}}, "ground_state": {"method": "r²SCAN", "program": "dft", "energy_above_hull_meV_per_atom": 0, "magnetic_order": "none"}, "notes_on_the_results": {"notes": ["By Löwdin's projections, Nb1's d orbitals hold 3.92 electrons, and dxy + dx²−y² − (dxz + dyz)/2 − dz² is +0.02, with z along the axis of Vzz; Nb2's d orbitals hold 3.91 electrons, and dxy + dx²−y² − (dxz + dyz)/2 − dz² is +0.01, with z along the axis of Vzz; Nb3's d orbitals hold 3.91 electrons, and dxy + dx²−y² − (dxz + dyz)/2 − dz² is −0.01, with z along the axis of Vzz. These counts move charge from anions to cations, so they compare only between sites with like neighbours, and to about 0.03 electron. A positive imbalance makes Vzz more positive, but uneven p orbitals, which aren't counted, often outweigh it.", "At Ti, C1 and C2, a coarser mesh of k-points may change the gradient by up to a quarter, or by 0.04 × 10²¹ V/m² where it is small."]}, "run_times": {"this_property": ["r²SCAN single point with electric field gradients, 2 runs (12 atoms): 9 s (9×9×9 k-mesh) and 15 s (1,470 k-points) on 16 vCPUs (AMD EPYC).", "r²SCAN single point (12 atoms, 9×9×9 k-mesh): 11 s on 16 vCPUs (AMD EPYC).", "Together these used 9.3 vCPU-minutes."]}}